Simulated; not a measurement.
{"fragment": "SiH3CH3", "formula": "SiCH6", "covered_by": "PF3*, 3 in the cell, or 2.6 a nm²", "face": "NiSi(111)", "about": "Part of a network of reactions for the thermal atomic layer deposition of NiSi on itself. The slab was cut from the crystal at rev-vdW-DF2's lattice (a = 5.156, b = 3.364, c = 5.600 Å), and is 8.2 Å thick, with its lowest 57% of atoms held and Ni and Si outermost. In rev-vdW-DF2 it had the lowest surface energy, by only 1 to 3%, of 39 endings of 9 low-index faces that aren't polar, each in its smallest cell, at chemical potentials midway between those of the film's equilibria with its two neighbouring solids. In rev-vdW-DF2's tests of this slab with Cl, CO and an adatom, a finer k-mesh than the energies' moved an energy of adsorption by up to 0.01 eV (0.8%), a wider cell (where the site was the same) by 0.009 eV (0.7%), and more held layers by 0.03 eV (2.3%), where the percentages are of those energies' mean size.", "method": "Plane-wave PAW DFT in our DFT code. rev-vdW-DF2 made the structures and vibrations, from starts that learned potentials proposed, and r²SCAN+rVV10, optB88-vdW and RPBE are single points on those structures. optB88-vdW is close kin to rev-vdW-DF2, so their agreement shows little. RPBE has no dispersion, so it binds large fragments too weakly, to the slab and to each other. A star marks what is adsorbed. Energies are electronic, with no zero-point energy unless they say so. PET-MAD ran with D3 dispersion. The slab is Ni42Si48, with its lowest 51 atoms held, in a cell of 1.16 nm² by 27.5 Å, with a dipole correction. Its k-mesh is 2×2 shifted for structures and 3×3 shifted for energies, which are extrapolated from a Gaussian smearing of 0.2 eV. Each energy had a search for lower electronic states. rev-vdW-DF2's also tested for a magnet, and the other methods have spin only where it found one. In a bond or a structure the slab's atoms are marked (s) and the layer's (l), and z is from the slab's highest atom under the layer alone. Atoms count as bonded within 1.22 times the sum of their covalent radii plus 0.1 Å, and hollows of different stacking aren't told apart. Wavenumbers are with the slab held still, so by the reduced mass the stretch of a bond to one of its atoms is too low, by up to about half where that atom is much the lighter. The layer is held still too, so the stretch of a heavy atom's bond to one of its light atoms can be several times too low. The layer's copies are spectators, and whatever the equation names is added to them. Every structure has that same count, which stay whole on the slab but are arranged anew, and its energy is taken against the layer alone, as its own search arranged it, which needn't be the lowest way. What is added can squeeze the spectators into the rest of a small cell, which can cost more than on a wide face at this coverage. Only a metal atom that is added, bare or in a complex, may bond to spectators, and not if one of its ligands is their like. Any other bond to one counts as another species, and so as another step. Whether such a layer would form, or last at a process's temperature, isn't tested here.", "the_layer_alone_in_rev-vdW-DF2": {"copies_by_their_bonds": {"P to 1 Ni": 3}}, "known_errors": ["Against 9 binding energies of H, O and small molecules on Ru, Rh and Ir, derived from measurements, the mean absolute error was 0.33 eV (29% of the mean size) in rev-vdW-DF2, 0.49 (43%) in r²SCAN+rVV10, 0.33 (29%) in optB88-vdW and 0.29 (25%) in RPBE. In rev-vdW-DF2, all of them were too strong. RPBE's error is mostly that of NH₃ and two alkanes, which it binds too weakly or not at all. In rev-vdW-DF2, 7 differences between them of over 0.2 eV (0.61 on average) were 25% off, and 100% had the right sign. So rev-vdW-DF2 missed our pass mark (0.2 eV and 25%, with differences under 50% off and 85% right in sign). Trends between faces are barely tested. No measured case had a halogen, a precursor or a large ligand, or was on Mo or a compound.", "That check is of clean faces. Among spectators only two values were checked, water's binding among O on Ru and CO's barrier to burning among O on Rh (with 0.44 of a layer, against the measured 0.5), and the mean absolute error was 0.18 eV (20% of the mean size) in rev-vdW-DF2, 0.33 (37%) in r²SCAN+rVV10, 0.18 (21%) in optB88-vdW and 0.27 (30%) in RPBE. These are too few for a pass.", "A lower arrangement may exist. A fragment that is no step's reactant has seldom had such a start.", "Of 161 random states and tops on covered faces, a search twice as long from another seed found one lower by over 0.1 eV for 29 (18%), by 1.12 eV at most, and only a higher one for 25. It found one for 1 of the 2 that had none.", "In 14 random cases with no spin in the narrower cells, VASP's r²SCAN+rVV10 gave the saddles' heights over their two ends within 0.008 eV of this program's on average (1.0% of their mean size), and 0.04 eV at worst."], "search": "The learned potential PET-MAD relaxed 56 starts, and then 48 changes to the lowest. The starts brought the free molecule down onto the layer or into a hole in it, or took its poses from the clean face, so a lower form may lie behind a barrier. Another learned potential relaxed the lowest again. DFT relaxed 6 of the proposed structures.", "reaction": "SiH3CH3(g) → SiH3CH3*", "its_energy_eV": {"covered": {"rev-vdW-DF2": -0.39, "r²SCAN+rVV10": -0.44, "optB88-vdW": -0.47, "RPBE": 0.36, "range": "0.83 eV, 200% of their mean size (0.08 eV without RPBE)", "signs": "differ, but only by RPBE's"}, "clean": {"rev-vdW-DF2": -0.38, "r²SCAN+rVV10": -0.42, "optB88-vdW": -0.42, "RPBE": 0.15}}, "rise_from_the_clean_face_eV": {"rev-vdW-DF2": -0.01, "r²SCAN+rVV10": -0.02, "optB88-vdW": -0.05, "RPBE": 0.21, "range": "0.26 eV, of values near zero (0.04 eV without RPBE)", "signs": "differ, but only by RPBE's"}, "entrance": "PET-MAD pressed the molecule through the layer onto the slab and lifted it off in several ways, and DFT relaxed only the highest point of the lowest one or two, with the height of its centre held and springs that keep its bonds from stretching far, which can raise it. A point whose layer then moved by over 0.8 Å is passed over, so the easiest way in may be lower. It lay 3.5 Å from the slab, and at -0.01 eV against the free molecule in rev-vdW-DF2. So no clear barrier over the gas was seen, but the potential may hide one further in. The layer moved by up to 0.4 Å in that relaxation, so a point further in may lie higher.", "in_rev-vdW-DF2": {"bonded": "no bond to the slab", "bonded_on_the_clean_face": "no bond to the slab", "bonds_to_the_slab_Å": "none, and the nearest contact is 2.04 Å", "own_bonds_Å": {"C1–H2": 1.1, "C1–H3": 1.1, "C1–H4": 1.1, "C1–Si5": 1.87, "Si5–H6": 1.55, "Si5–H7": 1.49, "Si5–H8": 1.49}, "bader_charge_e": 0.08, "bader_charges_e": {"C1": -0.73, "H2": 0.04, "H3": 0.03, "H4": 0.04, "Si5": 2.63, "H6": -0.64, "H7": -0.64, "H8": -0.64}, "work_function_eV": {"the_layer_alone": 5.04, "with_it": 4.52}, "wavenumbers_cm-1": "61 71 77 108 119 144 278 528 567 692 826 850 857 873 916 1243 1402 1409 1776 2163 2202 2956 3032 3057", "to_the_nearest_spectators_Å": ["H8–F(l) 2.64", "Si5–F(l) 3.39", "Si5–P(l) 4.00"], "structure_Å": "C1 0.00 0.00 4.48; H2 0.57 -0.87 4.83; H3 0.06 0.78 5.25; H4 -1.05 -0.29 4.36; Si5 0.72 0.66 2.89; H6 0.45 -0.32 1.72; H7 0.13 1.95 2.43; H8 2.21 0.76 2.94; F(l) 4.34 2.32 2.84; F(l) -2.60 1.33 2.87; P(l) 1.95 -3.06 2.07"}, "run_times": ["a search for a fragment's layers with the learned potential PET-MAD (126 atoms): 3,081 s on 16 vCPUs (AMD EPYC).", "anneals by molecular dynamics, and relaxations with a learned potential, and not DFT (102 atoms): 28 s on one shared H100.", "relaxations with a learned potential, and not DFT, 2 runs (102 to 110 atoms): 1 to 2 s each on one shared H100.", "rev-vdW-DF2 relaxation of a slab in our DFT code, 10 runs (102 to 110 atoms): 90 to 729 s each on 16 vCPUs (AMD EPYC, Intel Xeon).", "rev-vdW-DF2 single point on a slab in our DFT code, with a search for lower electronic states, 5 runs (102 to 110 atoms): 22 to 721 s each on 16 vCPUs (AMD EPYC, Intel Xeon).", "a search for a fragment's poses with the learned potential PET-MAD (98 atoms): 425 s on 16 vCPUs (AMD EPYC).", "a search for a fragment's poses among spectators with the learned potential PET-MAD (110 atoms): 924 s on 16 vCPUs (AMD EPYC).", "r²SCAN+rVV10 single point on a slab in our DFT code, with a search for lower electronic states, 3 runs (102 to 110 atoms): 403 to 622 s each on 16 vCPUs (Intel Xeon).", "optB88-vdW single point on a slab in our DFT code, with a search for lower electronic states, 3 runs (102 to 110 atoms): 73 to 190 s each on 16 vCPUs (AMD EPYC, Intel Xeon).", "RPBE single point on a slab in our DFT code, with a search for lower electronic states, 3 runs (102 to 110 atoms): 80 to 127 s each on 16 vCPUs (Intel Xeon).", "rev-vdW-DF2 force constants of an adsorbate by finite differences in our DFT code, 2 runs (110 atoms): 602 to 1,606 s each on 16 vCPUs (AMD EPYC, Intel Xeon).", "rev-vdW-DF2 relaxation with a molecule's height held in our DFT code, with the learned potential PET-MAD choosing the steps, 2 runs (110 atoms): 272 to 321 s each on 16 vCPUs (AMD EPYC)."]}